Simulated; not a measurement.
{"formula": "ThGe", "space_group": "Fm-3m", "property": "Bader charges", "method": {"name": "r²SCAN, with Bader's analysis of the density", "program": "our DFT code", "known_error": "In our tests on over 100 crystals, our DFT code's and VASP's mean charges of an element differed by 0.01 e in the median, and by about 0.3 e at most, in perchlorates, where our DFT code's match a calculation with all the electrons."}, "notes": ["A Bader charge is not an oxidation state: in a salt it's usually smaller, and in an alloy it also counts how the atoms share the space.", "Our own script averages the atoms' charges, and gives any maximum of the density on a bond between two like atoms of a non-metal or metalloid to those atoms.", "Electrons between the atoms, as in an electride, count as an atom's unless the density has a maximum there.", "The values leave out spin–orbit coupling."], "structure": {"cell": {"a": 6.093}, "sites": [["Th", "4a", 0, 0, 0], ["Ge", "4b", 0.5, 0.5, 0.5]], "relaxed_in": "r²SCAN", "starting_structure": "a measured one from the Crystallography Open Database"}, "values": {"mean_charges_e": {"Th": 1.76, "Ge": -1.76}, "mean_basin_volumes_Å3": {"Th": 24.9, "Ge": 31.7}}, "ground_state": {"method": "r²SCAN", "program": "our DFT code", "energy_above_hull_meV_per_atom": 0, "magnetic_order": "none"}, "notes_on_the_results": {"notes": ["The remaining notes are on the crystal's structure and ground state.", "Spin–orbit coupling takes the ground state's density of states at the Fermi level from 0.24 to 0.18 per eV per atom."]}, "run_times": {"this_property": ["Our DFT code, r²SCAN single point with Bader charges (2 atoms, 16×16×16 k-mesh): 6 s on 4 vCPUs (AMD EPYC)."]}}